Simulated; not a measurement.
{"formula": "Pb2SiO4", "space_group": "C2/c", "property": "Bader charges", "method": {"name": "r²SCAN, with Bader's analysis of the density", "program": "our DFT code", "known_error": "In our tests on over 100 crystals, our DFT code's and VASP's mean charges of an element differed by 0.01 e in the median, and by about 0.3 e at most, in perchlorates, where our DFT code's match a calculation with all the electrons."}, "notes": ["Sites are numbered by element in the order of the structure's list, and are given only where an element's atoms differ by 0.05 e or more.", "A Bader charge is not an oxidation state: in a salt it's usually smaller, and in an alloy it also counts how the atoms share the space.", "Our own script averages the atoms' charges, and gives any maximum of the density on a bond between two like atoms of a non-metal or metalloid to those atoms.", "The values leave out spin–orbit coupling.", "The remaining notes are on the crystal's structure and ground state.", "The gap in r²SCAN is typically 20 to 30% too narrow, by our tests.", "With spin–orbit coupling a gap in r²SCAN is usually too narrow, so it needn't be nearer the real one than the gap without."], "caution": "The crystal's structure or ground state is in some doubt; see the notes after the results.", "structure": {"cell": {"a": 12.248, "b": 7.605, "c": 19.495, "beta": 96.88}, "sites": [["Pb", "8f", 0.1207, 0.1256, 0.4835], ["Pb", "8f", 0.1243, 0.3761, 0.9913], ["Pb", "8f", 0.1994, 0.1228, 0.1552], ["Pb", "8f", 0.2323, 0.3736, 0.6573], ["Si", "8f", 0.0235, 0.1595, 0.8305], ["Si", "8f", 0.0234, 0.4106, 0.3306], ["O", "4e", 0, 0.3429, 0.25], ["O", "4e", 0, 0.9079, 0.25], ["O", "8f", 0.0311, 0.3746, 0.8284], ["O", "8f", 0.0795, 0.1059, 0.6286], ["O", "8f", 0.0792, 0.3558, 0.1281], ["O", "8f", 0.139, 0.0868, 0.8687], ["O", "8f", 0.1392, 0.3386, 0.3688], ["O", "8f", 0.2031, 0.376, 0.543], ["O", "8f", 0.2047, 0.1265, 0.0427]], "relaxed_in": "r²SCAN", "starting_structure": "a calculated one from the Materials Project"}, "values": {"mean_charges_e": {"Pb": 1.35, "Si": 3.32, "O": -1.5}, "charges_of_unlike_sites_e": {"O1": -1.7, "O2": -1.71, "O3": -1.71, "O4": -1.54, "O5": -1.54, "O6": -1.55, "O7": -1.55, "O8": -1.21, "O9": -1.22}, "mean_basin_volumes_Å3": {"Pb": 24.0, "Si": 2.8, "O": 15.5}}, "ground_state": {"method": "r²SCAN", "program": "our DFT code", "energy_above_hull_meV_per_atom": 0, "magnetic_order": "none"}, "notes_on_the_results": {"notes": ["The remaining notes are on the crystal's structure and ground state.", "The crystal's relaxation began in space group C2 with 56 atoms in the primitive cell, and ended within 0.03 Å of the higher symmetry of space group C2/c.", "The ground state's band edges weren't searched for again with spin–orbit coupling, so its gap with that may be too wide."]}, "run_times": {"this_property": ["Our DFT code, r²SCAN single point with Bader charges (56 atoms, 42 k-points): 87 s on 16 vCPUs (Intel Xeon)."]}}